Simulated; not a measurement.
{"material": "amorphous Hf₀.₇Ti₀.₃O₂ on Ge", "family": "amorphous insulators on silicon, germanium and other cubic channels", "design": {"channel": "Ge", "host": "Hf", "guest": "Ti", "share": 0.3, "nitrogen": 0}, "what": "one cell of amorphous Hf₀.₇Ti₀.₃O₂", "formula": "Hf23Ti10O66", "method": "Quenched from the melt with the learned potential PET-MAD, which also gave the vibrations, and relaxed with its cell in r²SCAN (our DFT code). The gap with vibrations is from one snapshot, so its difference from the gap at rest is noisy. A gap is at Γ. It passes over one filled level for every 20 anions, and up to as many empty ones that are spread over fewer than ten atoms. The optical permittivity is from r²SCAN in VASP.", "check_against_measurements": {"summary": "This method failed its check, against internal photoemission from one group on 12 channels and photoemission from seven groups on silicon. Between channels, a change in the insulator's conduction edge over the channel's valence edge was 0.68 eV off (root mean square), where 0.5 was allowed and predicting no change gives 0.70. A change of insulator was 0.69 eV off for electrons, against 0.64, and 0.87 for holes, against 0.92. Without silica, both were about twice as far off as predicting no change. Against internal photoemission, the conduction edges of insulators other than silica lay 0.5 eV too low on silicon, on average, and 0.5 eV too high on germanium. Barriers for holes were 0.7 eV too high on average, and Al₂O₃'s and HfO₂'s on silicon 0.9 to 2.3 eV too high. Nine of the alloy channels weren't compared, SiGe among them. The channel's gap, which the barrier for electrons subtracts, is unchecked, as are the density, the permittivity and the bonds.", "properties": {}}, "caveats": ["By our own rule, a cell is partly crystallised if its cations' strongest Bragg peak is over half a perfect crystal's. Glassy ones have 0.15 to 0.4 of it, and some lie between.", "The hybrid's gaps of these glasses can miss those of real films by about 2 eV either way. Silica's is 9.9 eV against a measured 8.9 (Afanas'ev and Stesmans, 2000)."], "quench_ps": 14.7, "partly_crystallised": false, "density_g_cm3": 7.228, "optical_permittivity_zz": 4.22, "gap_ev": {"r2scan": 3.623, "hse06": 4.876, "dielectric_dependent_pbe0": 5.52, "dielectric_dependent_pbe0_with_vibrations": 5.37}, "cations": {"Hf": {"anions_around": 6.304, "median_bond_angstrom": 2.104}, "Ti": {"anions_around": 5.4, "median_bond_angstrom": 1.931}}, "largest_force_left_ev_angstrom": 0.045, "structure_from_learned_potential": {"lattice_angstrom": [[10.91, 0.0, 0.0], [0.0, 10.91, 0.0], [0.0, 0.0, 10.91]], "sites_fractional": [["O", 0.7929, 0.2195, 0.4823], ["Hf", 0.7698, 0.2656, 0.2923], ["Hf", 0.9682, 0.1067, 0.4999], ["Hf", 0.961, 0.4832, 0.4851], ["O", 0.5656, 0.2614, 0.6309], ["O", 0.8991, 0.9873, 0.0706], ["O", 0.3622, 0.47, 0.3536], ["Hf", 0.2391, 0.3856, 0.4746], ["Hf", 0.5026, 0.7787, 0.1006], ["Ti", 0.7808, 0.4845, 0.7219], ["O", 0.849, 0.5963, 0.8456], ["O", 0.7618, 0.715, 0.3641], ["Hf", 0.2727, 0.4153, 0.9673], ["Ti", 0.0267, 0.4077, 0.1984], ["O", 0.1576, 0.5303, 0.5592], ["O", 0.3239, 0.698, 0.6693], ["O", 0.0606, 0.7701, 0.689], ["O", 0.0523, 0.7992, 0.9429], ["Hf", 0.8079, 0.6007, 0.0338], ["O", 0.1646, 0.4823, 0.1095], ["Ti", 0.6769, 0.891, 0.6884], ["Hf", 0.9237, 0.7681, 0.803], ["O", 0.4536, 0.1726, 0.1863], ["O", 0.6067, 0.9404, 0.0999], ["O", 0.5266, 0.809, 0.7048], ["O", 0.6823, 0.0597, 0.6317], ["O", 0.7048, 0.4468, 0.9817], ["O", 0.8584, 0.2266, 0.1313], ["O", 0.2744, 0.8951, 0.5539], ["Hf", 0.0647, 0.3057, 0.7136], ["O", 0.3893, 0.3901, 0.1324], ["O", 0.1139, 0.4805, 0.3349], ["Ti", 0.3714, 0.8954, 0.698], ["O", 0.9101, 0.124, 0.3192], ["O", 0.5353, 0.6149, 0.4658], ["O", 0.2266, 0.7293, 0.367], ["O", 0.1267, 0.0517, 0.4239], ["Hf", 0.2596, 0.1714, 0.1707], ["O", 0.2557, 0.2396, 0.0088], ["O", 0.487, 0.2217, 0.8555], ["O", 0.464, 0.7342, 0.9273], ["O", 0.9815, 0.6715, 0.4796], ["Ti", 0.8522, 0.7835, 0.495], ["O", 0.4466, 0.4693, 0.9102], ["O", 0.4085, 0.6204, 0.1481], ["O", 0.9082, 0.9353, 0.5086], ["Hf", 0.8412, 0.3116, 0.964], ["O", 0.6397, 0.6409, 0.1047], ["O", 0.0523, 0.319, 0.5065], ["Hf", 0.5671, 0.4582, 0.5441], ["O", 0.618, 0.3657, 0.1966], ["O", 0.9186, 0.6696, 0.1638], ["Ti", 0.6332, 0.1583, 0.5002], ["O", 0.922, 0.4519, 0.0707], ["O", 0.8198, 0.7854, 0.9891], ["O", 0.3271, 0.008, 0.2997], ["O", 0.0866, 0.2514, 0.1978], ["O", 0.2595, 0.6039, 0.8932], ["O", 0.6673, 0.1107, 0.3173], ["Hf", 0.1735, 0.7149, 0.5604], ["O", 0.2359, 0.3473, 0.7922], ["O", 0.1529, 0.7375, 0.1382], ["O", 0.9979, 0.3043, 0.8816], ["O", 0.5152, 0.8283, 0.2894], ["O", 0.5991, 0.5345, 0.717], ["Hf", 0.5197, 0.0201, 0.2651], ["Hf", 0.1969, 0.8825, 0.254], ["Hf", 0.6406, 0.1666, 0.7871], ["Ti", 0.9821, 0.0884, 0.1778], ["O", 0.7955, 0.746, 0.6552], ["Hf", 0.2375, 0.7705, 0.9624], ["O", 0.0027, 0.1444, 0.6741], ["O", 0.489, 0.0715, 0.4478], ["Hf", 0.3833, 0.2578, 0.7118], ["O", 0.8208, 0.9201, 0.7981], ["Hf", 0.2988, 0.071, 0.4862], ["O", 0.6645, 0.864, 0.5121], ["Hf", 0.5443, 0.4817, 0.0698], ["O", 0.0106, 0.898, 0.2492], ["O", 0.1474, 0.0323, 0.1352], ["Hf", 0.2546, 0.5849, 0.2452], ["O", 0.7629, 0.4807, 0.5495], ["O", 0.9496, 0.4533, 0.6749], ["O", 0.8905, 0.4093, 0.3207], ["O", 0.609, 0.9844, 0.8352], ["O", 0.7584, 0.3301, 0.7806], ["O", 0.2452, 0.2268, 0.5833], ["Ti", 0.6088, 0.7494, 0.4071], ["O", 0.5787, 0.3213, 0.4107], ["O", 0.3367, 0.863, 0.104], ["O", 0.3058, 0.2471, 0.3501], ["Hf", 0.7412, 0.9635, 0.9698], ["Ti", 0.4577, 0.3268, 0.2772], ["Hf", 0.4397, 0.6221, 0.7889], ["O", 0.2827, 0.8916, 0.8328], ["O", 0.39, 0.4172, 0.6004], ["O", 0.7529, 0.1472, 0.9352], ["O", 0.3875, 0.0666, 0.6699], ["Ti", 0.9737, 0.8096, 0.106]]}, "structure_after_r2scan": {"lattice_angstrom": [[10.759, 0.228, 0.143], [0.228, 10.787, -0.097], [0.143, -0.097, 11.172]], "sites_fractional": [["O", 0.7942, 0.2176, 0.4848], ["Hf", 0.7669, 0.2705, 0.2954], ["Hf", 0.9683, 0.1075, 0.4939], ["Hf", 0.9567, 0.484, 0.4831], ["O", 0.5711, 0.2616, 0.6276], ["O", 0.8977, 0.9895, 0.0659], ["O", 0.3608, 0.4715, 0.3496], ["Hf", 0.2383, 0.3826, 0.4681], ["Hf", 0.5034, 0.7818, 0.1054], ["Ti", 0.78, 0.4843, 0.7231], ["O", 0.8464, 0.5954, 0.8449], ["O", 0.7677, 0.7062, 0.3735], ["Hf", 0.2758, 0.4128, 0.9653], ["Ti", 0.0248, 0.4153, 0.1973], ["O", 0.1557, 0.5274, 0.5577], ["O", 0.325, 0.6927, 0.6721], ["O", 0.0632, 0.7715, 0.6907], ["O", 0.0517, 0.797, 0.9464], ["Hf", 0.8083, 0.6022, 0.0323], ["O", 0.1636, 0.4867, 0.1078], ["Ti", 0.6741, 0.8902, 0.6968], ["Hf", 0.9266, 0.766, 0.8066], ["O", 0.4606, 0.1708, 0.187], ["O", 0.6039, 0.9436, 0.1001], ["O", 0.5235, 0.8056, 0.7166], ["O", 0.6844, 0.0547, 0.6331], ["O", 0.7057, 0.4486, 0.9798], ["O", 0.8503, 0.2265, 0.1303], ["O", 0.2775, 0.8889, 0.5559], ["Hf", 0.0669, 0.3038, 0.708], ["O", 0.3894, 0.3901, 0.1317], ["O", 0.1103, 0.4854, 0.3327], ["Ti", 0.3659, 0.8908, 0.7017], ["O", 0.9208, 0.1395, 0.3172], ["O", 0.5338, 0.6105, 0.4629], ["O", 0.2205, 0.7323, 0.3679], ["O", 0.1299, 0.0315, 0.4176], ["Hf", 0.2642, 0.1715, 0.1671], ["O", 0.262, 0.2378, 0.0092], ["O", 0.4829, 0.2263, 0.8437], ["O", 0.4704, 0.7301, 0.9367], ["O", 0.9822, 0.6733, 0.4862], ["Ti", 0.8477, 0.7854, 0.5003], ["O", 0.4497, 0.469, 0.9152], ["O", 0.4067, 0.6239, 0.1504], ["O", 0.8985, 0.9402, 0.5022], ["Hf", 0.842, 0.3086, 0.964], ["O", 0.6419, 0.6399, 0.1125], ["O", 0.0513, 0.317, 0.498], ["Hf", 0.568, 0.4551, 0.5431], ["O", 0.6175, 0.3706, 0.1973], ["O", 0.9169, 0.6706, 0.1606], ["Ti", 0.6385, 0.1519, 0.5006], ["O", 0.9223, 0.4485, 0.0683], ["O", 0.8164, 0.7866, 0.9892], ["O", 0.3331, 0.0049, 0.302], ["O", 0.0861, 0.258, 0.191], ["O", 0.2613, 0.6084, 0.8975], ["O", 0.6781, 0.1044, 0.3217], ["Hf", 0.1769, 0.712, 0.5616], ["O", 0.237, 0.347, 0.7915], ["O", 0.1506, 0.7435, 0.1436], ["O", 0.9978, 0.2974, 0.8726], ["O", 0.5268, 0.8284, 0.2897], ["O", 0.5941, 0.5305, 0.7145], ["Hf", 0.5286, 0.0207, 0.2684], ["Hf", 0.1899, 0.891, 0.2635], ["Hf", 0.6446, 0.1706, 0.7838], ["Ti", 0.9788, 0.0916, 0.1727], ["O", 0.7977, 0.749, 0.6614], ["Hf", 0.239, 0.7756, 0.9714], ["O", 0.0055, 0.1436, 0.6625], ["O", 0.4901, 0.0746, 0.449], ["Hf", 0.3828, 0.2551, 0.7008], ["O", 0.8234, 0.9221, 0.8024], ["Hf", 0.3009, 0.0605, 0.4861], ["O", 0.6555, 0.8547, 0.5215], ["Hf", 0.5426, 0.4854, 0.0714], ["O", 0.9998, 0.9087, 0.2448], ["O", 0.1487, 0.0347, 0.138], ["Hf", 0.2487, 0.5881, 0.2434], ["O", 0.7638, 0.4796, 0.5514], ["O", 0.9504, 0.4535, 0.6715], ["O", 0.8859, 0.4127, 0.321], ["O", 0.6083, 0.9885, 0.8369], ["O", 0.7606, 0.33, 0.7802], ["O", 0.2431, 0.2233, 0.5781], ["Ti", 0.6091, 0.7448, 0.4098], ["O", 0.5852, 0.3196, 0.4063], ["O", 0.3346, 0.8665, 0.11], ["O", 0.301, 0.2487, 0.3409], ["Hf", 0.7387, 0.9679, 0.9705], ["Ti", 0.4575, 0.331, 0.2733], ["Hf", 0.4398, 0.6237, 0.7963], ["O", 0.2804, 0.8897, 0.8387], ["O", 0.3882, 0.4092, 0.5878], ["O", 0.7474, 0.1517, 0.9345], ["O", 0.3862, 0.0598, 0.6679], ["Ti", 0.9714, 0.812, 0.1067]]}, "run_times": ["r²SCAN and HSE06 on the channel's crystal in our DFT code (8 atoms): 44 s on 16 vCPUs (Intel Xeon).", "melt, quench and vibrations of the glass with PET-MAD, 6 runs (99 atoms): 1,071 to 1,687 s each on 4 vCPUs (AMD EPYC, Intel Xeon).", "r²SCAN relaxation of the glass in our DFT code, 6 runs (99 atoms): 210 to 593 s each on 16 vCPUs (AMD EPYC).", "levels of the glass in our DFT code, once with HSE06 and twice with dielectric-dependent PBE0, 6 runs (99 atoms): 359 to 707 s each on 16 vCPUs (AMD EPYC, Intel Xeon).", "melt and quench of the insulator on the channel with PET-MAD, 10 runs (224 atoms): 594 to 1,054 s each on 16 vCPUs (AMD EPYC, Intel Xeon).", "r²SCAN relaxation of the stack in our DFT code, 10 runs (224 atoms): 370 to 899 s each on 16 vCPUs (AMD EPYC, Intel Xeon)."]}